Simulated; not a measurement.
{"formula": "YRh4Ge6", "space_group": "I-42m", "property": "relaxed structure and formation energy", "method": {"name": "r²SCAN", "program": "dft", "known_error": "On alloys and other crystals with few anions or none in our tests, it missed measured formation enthalpies by 0.05 eV per atom and volumes by 1.5% on average. Its competing phases and elements may have used any of our builds. Put on one zero, their energies agreed within 0.13 meV per atom in nine of ten, but about one magnetic run in fifty ended in another state."}, "notes": ["A learned potential took the relaxation's first steps, and DFT finished it. No distortion of lower symmetry was looked for, except any that an order of spins or orbitals brings, so the crystal may be unstable against one.", "The hull is built from a list of measured and predicted phases of these elements, in the same method. Most of those were relaxed by a learned potential and then loosely by DFT, which in a few left the potential's cell as it was.", "In our tests the cohesive energies of 22 transition metals missed by 0.4 eV per atom on average, and a compound carries its elements' errors in proportion.", "The states at the Fermi level are averaged over about 0.1 eV.", "A label such as Ge1 counts that element's sites, in the structure's order.", "The formation energy is relative to hcp Y (ferromagnetic in r²SCAN, unlike the real metal; the moments lower that metal by about 40 meV per Y atom), fcc Rh and diamond Ge.", "Our list of phases has no other structure of this formula, so none was compared."], "structure": {"cell": {"a": 6.549, "c": 8.954}, "sites": [["Y", "2a", 0, 0, 0], ["Rh", "8i", 0.1828, 0.1828, 0.412], ["Ge", "4c", 0, 0.5, 0], ["Ge", "8i", 0.1709, 0.1709, 0.6946]], "relaxed_in": "r²SCAN", "before_relaxation": {"source": "a calculated one from the Alexandria database", "space_group": "I-42m", "cell": {"a": 6.608, "c": 9.032}, "sites": [["Y", "2a", 0, 0, 0], ["Rh", "8i", 0.1837, 0.1837, 0.4141], ["Ge", "4c", 0, 0.5, 0], ["Ge", "8i", 0.1695, 0.1695, 0.6965]]}}, "values": {"formation_energy_eV_per_atom": -0.605, "energy_above_hull_meV_per_atom": 33, "cohesive_energy_eV_per_atom": 5.07, "band_gap_eV": 0.0, "states_at_fermi_level_per_eV_per_atom": 0.3, "unenhanced_sommerfeld_coefficient_mJ_per_K2_per_mol_of_atoms": 0.71, "density_g_per_cm3": 8.1, "volume_Å3_per_atom": 17.46, "magnetic_order": "none", "dimensions_of_bonding": 3, "is_polar": false, "nearest_neighbours_Å": {"Rh–Ge": 2.37, "Y–Rh": 3.04}, "neighbours": {"Y": "4 Rh at 3.04 Å and 12 Ge (4 at 3.16, 4 at 3.27 and 4 at 3.51 Å)", "Rh": "6 Ge at 2.37 to 2.53 Å, 2 Rh at 2.87 Å and 1 Y at 3.04 Å", "Ge1": "4 Rh at 2.52 Å, 4 Ge at 2.99 Å and 2 Y at 3.27 Å", "Ge2": "4 Rh (1 at 2.37, 2 at 2.51 and 1 at 2.53 Å), 3 Ge (2 at 2.99 and 1 at 3.17 Å) and 2 Y at 3.16 and 3.51 Å"}, "lowest_mixture_of_other_formulas": [{"formula": "YRh2Ge2", "space_group": "I4/mmm", "share_of_atoms": 0.455, "formation_energy_eV_per_atom": -0.955, "structure_is_from": "the Materials Project"}, {"formula": "RhGe", "space_group": "Pnma", "share_of_atoms": 0.364, "formation_energy_eV_per_atom": -0.558, "structure_is_from": "the Materials Project"}, {"formula": "Ge", "share_of_atoms": 0.182}], "energy_above_that_mixture_meV_per_atom": 33}, "notes_on_the_results": {"notes": ["The relaxed crystal is itself among the listed phases, one from Alexandria.", "No lower state came from starting with parallel spins."]}, "run_times": {"relaxation_and_ground_state": ["The learned potential PET-MAD, first guess at the structure, which DFT may not use (11 atoms): 25 s on 4 vCPUs (AMD EPYC).", "r²SCAN single point, 5 runs (11 atoms): from 13 s (192 k-points, light settings) to 24 s (8×8×8 k-mesh) on 4 vCPUs (AMD EPYC), summing to 91 s.", "r²SCAN relaxation (11 atoms, 192 k-points, 5 steps): 15 s on 16 vCPUs (AMD EPYC).", "r²SCAN single point with band energies (11 atoms, 6×6×6 k-mesh, bands at 106 k-points): 14 s on 16 vCPUs (AMD EPYC).", "Together these used 15 vCPU-minutes."]}}